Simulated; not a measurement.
{"formula": "Ti4NbS8", "space_group": "R-3m", "property": "relaxed structure and formation energy", "method": {"name": "r²SCAN", "program": "dft", "known_error": "On compounds other than oxides and halides in our tests, it missed measured formation enthalpies by 0.06 eV per atom and volumes by 1.6% on average. Its competing phases and elements may have used any of our builds. Put on one zero, their energies agreed within 0.13 meV per atom in nine of ten, but about one magnetic run in fifty ended in another state."}, "notes": ["A learned potential took the relaxation's first steps, and DFT finished it. No distortion of lower symmetry was looked for, except any that an order of spins or orbitals brings, so the crystal may be unstable against one.", "The hull is built from a list of measured and predicted phases of these elements, in the same method. Most of those were relaxed by a learned potential and then loosely by DFT, which in a few left the potential's cell as it was.", "In our tests the cohesive energies of 22 transition metals missed by 0.4 eV per atom on average, and a compound carries its elements' errors in proportion.", "The states at the Fermi level are averaged over about 0.1 eV.", "A label such as Ti1 counts that element's sites, in the structure's order.", "The formation energy is relative to ω-Ti (lower in r²SCAN than its usual form), bcc Nb and orthorhombic S₈.", "Our list of phases has no other structure of this formula, so none was compared."], "caution": "Some of these results are doubtful; see the notes after them.", "values": {"formation_energy_eV_per_atom": -1.5, "energy_above_hull_meV_per_atom": 63, "cohesive_energy_eV_per_atom": 5.25, "band_gap_eV": 0.0, "states_at_fermi_level_per_eV_per_atom": 0.49, "unenhanced_sommerfeld_coefficient_mJ_per_K2_per_mol_of_atoms": 1.16, "density_g_per_cm3": 3.82, "volume_Å3_per_atom": 18.1, "magnetic_order": "ferromagnetic", "kind_of_order_is_decided_in_this_method": false, "net_moment_μB_per_formula_unit": 0.45, "dimensions_of_bonding": 3, "is_polar": false, "nearest_neighbours_Å": {"Ti–S": 2.42, "Nb–S": 2.47}, "neighbours": {"Ti1": "6 S at 2.43 Å [TiS₆ octahedron]", "Ti2": "6 S (2 at 2.42 and 4 at 2.47 Å) [TiS₆ octahedron]", "Nb": "6 S at 2.47 Å [NbS₆ octahedron]", "S1": "3 Ti at 2.42 Å", "S2": "3 Ti (1 at 2.43 and 2 at 2.47 Å) and 1 Nb at 2.47 Å"}, "shortest_distances_of_other_pairs_Å": {"Ti–Ti": 3.45, "Ti–Nb": 3.48}, "lowest_mixture_of_other_formulas": [{"formula": "Ti7S12", "space_group": "P-1", "share_of_atoms": 0.487, "formation_energy_eV_per_atom": -1.574, "structure_is_from": "the Materials Project"}, {"formula": "Ti2S3", "space_group": "Cc", "share_of_atoms": 0.256, "formation_energy_eV_per_atom": -1.641, "structure_is_by_analogy": true}, {"formula": "TiNb3S6", "space_group": "P6_322", "share_of_atoms": 0.256, "formation_energy_eV_per_atom": -1.464, "structure_is_from": "the Materials Project"}], "energy_above_that_mixture_meV_per_atom": 63}, "structure": {"cell": {"a": 6.903, "c": 17.106}, "sites": [["Ti", "3a", 0, 0, 0], ["Ti", "9e", 0.5, 0, 0], ["Nb", "3b", 0, 0, 0.5], ["S", "6c", 0, 0, 0.2535], ["S", "18h", 0.1638, 0.8362, 0.0841]], "relaxed_in": "r²SCAN", "before_relaxation": {"source": "a calculated one from the Alexandria database", "space_group": "R-3m", "cell": {"a": 6.895, "c": 17.211}, "sites": [["Ti", "3a", 0, 0, 0], ["Ti", "9e", 0.5, 0, 0], ["Nb", "3b", 0, 0, 0.5], ["S", "6c", 0, 0, 0.2532], ["S", "18h", 0.163, 0.837, 0.0845]]}}, "notes_on_the_results": {"notes": ["Through its 6 S, Ti1 shares edges with 6 Ti, and corners with 6 Nb. Through its 6 S, Ti2 shares edges with 6 Ti and 2 Nb. Through its 6 S, Nb shares edges with 6 Ti, and corners with 6 Ti.", "The magnetic order is undecided, since the lowest states are too close to rank with confidence. DFT often gives a metal weak moments that the real one lacks, so this one's may not be real."]}, "run_times": {"relaxation_and_ground_state": ["The learned potential PET-MAD, first guess at the structure, which DFT may not use (13 atoms): 11 s on 4 vCPUs (AMD EPYC).", "r²SCAN single point, 6 runs (13 atoms): from 9 s (5×5×5 k-mesh, light settings) to 20 s (200 k-points, spin-polarised, light settings) on 4 vCPUs (AMD EPYC), summing to 95 s.", "r²SCAN single point, 6 runs (spin-polarised): from 10 s (26 atoms, 75 k-points, light settings) to 60 s (26 atoms, 100 k-points, light settings) on 16 vCPUs (AMD EPYC), summing to 2.8 min.", "r²SCAN relaxation (13 atoms, 6×6×6 k-mesh, spin-polarised, 4 steps): 16 s on 16 vCPUs (AMD EPYC).", "r²SCAN single point with band energies (13 atoms, 7×7×7 k-mesh, bands at 111 k-points, spin-polarised): 23 s on 16 vCPUs (AMD EPYC).", "Together these used 63 vCPU-minutes."]}}